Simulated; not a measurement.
{"formula": "CaY2CSb", "space_group": "P4/mmm", "property": "plasma frequency and Fermi velocity", "method": {"name": "r²SCAN", "program": "The DFT code and BoltzTraP2 26.3.1", "known_error": "In our tests on 28 metals, its plasma frequencies missed the measured ones by 13% in the median and were mostly too high, most of all in the magnets Fe and FeSn, at 1.7 and 2.6 times the measured."}, "notes": ["BoltzTraP2 interpolated the bands from 180 irreducible k-points. The sums over the Fermi surface are at 300 K, without spin–orbit coupling. The plasma frequency is Drude's, unscreened. All electrons are taken to have one mean free path λ, which isn't calculated. Correlations that make electrons heavier are left out."], "structure": {"cell": {"a": 4.871, "c": 4.951}, "sites": [["Ca", "1a", 0, 0, 0], ["Y", "2e", 0, 0.5, 0.5], ["C", "1b", 0, 0, 0.5], ["Sb", "1c", 0.5, 0.5, 0]], "relaxed_in": "r²SCAN", "starting_structure": "a calculated one from the Alexandria database"}, "values": {"plasma_frequency_eV": 3.44, "rms_fermi_velocity_1e5_m_per_s": 5.22, "resistivity_times_mean_free_path_1e-16_ohm_m2": 22.2, "lowest_plasma_frequency_eV": 3.3, "highest_plasma_frequency_eV": 3.7, "resistivity_times_mean_free_path_along_best_axis_1e-16_ohm_m2": 20.2, "resistivity_times_mean_free_path_along_worst_axis_1e-16_ohm_m2": 23.3}, "ground_state": {"method": "r²SCAN", "program": "dft", "energy_above_hull_meV_per_atom": 87, "magnetic_order": "none"}, "notes_on_the_results": {"notes": ["The plasma frequency is 3.30 eV in the ab plane and 3.70 along c, with a root mean square of 3.44. On their own k-mesh, these sums have 0.39 states per eV and atom at the Fermi level.", "The resistivity times λ is 23.3 × 10⁻¹⁶ Ω m² in the ab plane and 20.2 along c, with a harmonic mean of 22.2."]}, "run_times": {"this_property": ["r²SCAN single point with band energies, 3 runs (5 atoms, 360 k-points): from 8 s (bands at 70 k-points) to 14 s (bands at 320 k-points) on 4 vCPUs, summing to 32 s.", "BoltzTraP2, band interpolation and Boltzmann transport, 2 runs (5 atoms, 5 bands): 5 s (70 irreducible k-points) and 6 s (180 irreducible k-points) on 4 vCPUs (AMD EPYC).", "Together these used 2.9 vCPU-minutes."]}}